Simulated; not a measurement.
{"material": "amorphous Al₂Zn₂O₅ on monolayer MoS₂", "family": "amorphous insulators on monolayer channels", "design": {"channel": "MoS2", "host": "Zn", "guest": "Al", "share": 0.5, "nitrogen": 0}, "what": "one periodic stack of amorphous Al₂Zn₂O₅ and monolayer MoS₂, with two interfaces", "formula": "Al32Mo12Zn32H8O84S24", "method": "A stack is periodic, with one perfect trigonal prismatic sheet of 12 formula units between the two faces of a film of the insulator. The film was melted and quenched alone by the learned potential PET-MAD, with every mass set to 25 u, and four hydrogens on each face, which extra anions balance (two H₂O in an oxide). Restraints kept it within 21 Å, the anions apart, and each hydrogen on an anion near its face. That potential, with D3's dispersion, laid the sheet on the film and set the stack's height. Then r²SCAN+rVV10 relaxed its atoms for up to about eight steps at Γ, and r²SCAN at one other k-point lined up the sheet and the film's middle by the potentials at their atoms. The insulator's edges are medians over 6 cells of the glass alone, which PET-MAD quenched and r²SCAN relaxed. They are from PBE0 with 1/ε∞ of exact exchange, in one snapshot of PET-MAD's zero-point and 300 K vibrations. The sheet is cut from the 2H crystal, as r²SCAN+rVV10 relaxes that. Its edges are the free sheet's in HSE06, each moved as spin–orbit coupling moves r²SCAN's. The code is our DFT code, but for the crystal, the spin–orbit shifts and the glass's ε∞, which are VASP's.", "check_against_measurements": {"summary": "This method failed its check, against 20 barriers for holes by photoemission on MoS₂ and WS₂ of one or more layers. A change of insulator was 1.31 eV off (root mean square), where 0.5 was allowed and predicting no change gives 1.28. The values were 1.0 eV off, and the worst, one each of TiO₂ and ZnO, 2.5 eV. Three changes of channel on silica were 0.95 eV off, against 0.57. Six conduction edges by internal photoemission were from 0.4 eV too low to 1.4 eV too high. These figures are from before hydrogen was tethered to the anions in the melt. The channel's gap, which the barrier for electrons subtracts, is unchecked, as are the density, the permittivity and the bonds.", "properties": {}}, "caveats": ["The barriers rest on the dipoles of the film's faces, which the potential and the assumed amount of hydrogen set, and the standard errors leave that out. The potential feels no long-range field, and nothing keeps a film unpolarised. So a stack's barriers are for the film's middle, between faces whose own can differ by 2 eV. An insulator that is grown on a sheet may meet it quite differently, and its screening of the sheet's gap isn't included.", "A stack has a gap if r²SCAN gives it over 0.3 eV at its one k-point. The others are averaged in, and the mean is unsound if they are the majority.", "By our own rule, a cell is partly crystallised if its cations' strongest Bragg peak is over half a perfect crystal's. Glassy ones have 0.15 to 0.4 of it, and some lie between.", "The hybrid's gaps of these glasses can miss those of real films by about 2 eV either way. Silica's is 9.9 eV against a measured 8.9 (Afanas'ev and Stesmans, 2000).", "The quick quench leaves defects in some films, such as molecules of water, or silicon with under four anions."], "against_photoemission": "This very pair wasn't compared. In the check's Al₂O₃ on monolayer MoS₂, the insulator's conduction edge over the channel's valence edge is 0.31 eV above one group's measured value, and the barrier for holes is 0.61 eV below one group's measured value. In the check's Al₂O₃ on multilayer MoS₂, the barrier for holes is within 0.1 eV of the median of 2 series of measurements (whose values span 0.0 eV). In the check's Al₀.₅₇Hf₀.₄₃O₁.₇₂ on multilayer MoS₂, the barrier for holes is 0.18 eV below one group's measured value. In the check's Al₀.₇₁Hf₀.₂₉O₁.₆₅ on multilayer MoS₂, the barrier for holes is 0.25 eV below one group's measured value. In the check's ZnO on multilayer MoS₂, the barrier for holes is 2.50 eV below one group's measured value. This design may miss by another amount.", "this_stack": {"electron_barrier_ev": 1.969, "hole_barrier_ev": 1.246, "r2scan_gap_at_one_k_point_ev": 1.589}, "mean_of_all_stacks": {"electron_barrier_ev": 1.487, "hole_barrier_ev": 1.724, "percent_with_a_gap": 100.0}, "partly_crystallised": false, "strongest_bragg_peak_of_the_cations": 0.204, "closest_pair_across_without_hydrogen": {"atoms": "S–Zn", "angstrom": 2.92}, "hydrogens_on_no_anion": 0, "oxygens_with_two_or_more_hydrogens": 0, "quench_ps": 15.0, "structure_from_learned_potential": {"lattice_angstrom": [[11.0, 0.0, 0.0], [-5.5, 9.526, 0.0], [0.0, 0.0, 26.912]], "sites_fractional": [["Mo", 0.1749, 0.6803, 0.057], ["S", 0.8419, 0.3472, 0.0001], ["S", 0.8421, 0.3476, 0.1159], ["Mo", 0.3416, 0.0131, 0.057], ["S", 0.0079, 0.6793, 0.9996], ["S", 0.0093, 0.6806, 0.1151], ["Mo", 0.1764, 0.1792, 0.0573], ["S", 0.8427, 0.8472, 0.9992], ["S", 0.8411, 0.8441, 0.1145], ["Mo", 0.3422, 0.5129, 0.0569], ["S", 0.0094, 0.1801, 0.0005], ["S", 0.0102, 0.1806, 0.1149], ["Mo", 0.5083, 0.8474, 0.0572], ["S", 0.1746, 0.5129, 0.9994], ["S", 0.1772, 0.5153, 0.1146], ["Mo", 0.5089, 0.346, 0.0571], ["S", 0.1754, 0.0131, 0.9994], ["S", 0.1755, 0.0129, 0.1151], ["Mo", 0.6757, 0.6794, 0.0565], ["S", 0.3422, 0.346, 0.9992], ["S", 0.3422, 0.3462, 0.1149], ["Mo", 0.8424, 0.0126, 0.0578], ["S", 0.5085, 0.6803, 0.999], ["S", 0.5099, 0.6817, 0.114], ["Mo", 0.6755, 0.1817, 0.0581], ["S", 0.3417, 0.8469, 0.9992], ["S", 0.3417, 0.847, 0.1148], ["Mo", 0.8423, 0.5134, 0.0578], ["S", 0.5095, 0.1799, 0.9994], ["S", 0.5075, 0.1792, 0.115], ["Mo", 0.0089, 0.8463, 0.0572], ["S", 0.6764, 0.5125, 0.9993], ["S", 0.6744, 0.5134, 0.1153], ["Mo", 0.0085, 0.3473, 0.0577], ["S", 0.6766, 0.0172, 0.0013], ["S", 0.6752, 0.0137, 0.1155], ["O", 0.9056, 0.3487, 0.7269], ["Al", 0.8091, 0.7366, 0.5937], ["Al", 0.2766, 0.8372, 0.3979], ["Zn", 0.9525, 0.5712, 0.7465], ["Al", 0.4738, 0.7871, 0.3482], ["Al", 0.7661, 0.3321, 0.6912], ["O", 0.463, 0.8662, 0.7446], ["Al", 0.7978, 0.6176, 0.2788], ["O", 0.2511, 0.7366, 0.5733], ["Zn", 0.2586, 0.5647, 0.6026], ["O", 0.4682, 0.9452, 0.4012], ["O", 0.2932, 0.7046, 0.366], ["Zn", 0.0857, 0.9616, 0.553], ["Zn", 0.3687, 0.1635, 0.556], ["Zn", 0.3596, 0.8485, 0.5168], ["Zn", 0.7548, 0.9943, 0.6031], ["O", 0.0421, 0.7005, 0.3984], ["Zn", 0.8584, 0.8472, 0.4801], ["O", 0.833, 0.3637, 0.8445], ["O", 0.8929, 0.1661, 0.8054], ["O", 0.6043, 0.8009, 0.3895], ["Zn", 0.367, 0.3889, 0.4905], ["O", 0.3387, 0.2411, 0.7194], ["O", 0.0989, 0.2406, 0.7326], ["Al", 0.6424, 0.2729, 0.2666], ["Zn", 0.3239, 0.1792, 0.2665], ["Al", 0.8893, 0.2829, 0.5814], ["O", 0.0531, 0.9236, 0.4881], ["O", 0.3162, 0.9793, 0.6581], ["O", 0.7494, 0.8581, 0.8263], ["O", 0.6697, 0.1275, 0.4671], ["Al", 0.4604, 0.8676, 0.8109], ["O", 0.2615, 0.393, 0.6346], ["O", 0.6606, 0.6126, 0.2439], ["Zn", 0.139, 0.8443, 0.7855], ["O", 0.4743, 0.6247, 0.587], ["O", 0.9143, 0.2311, 0.4029], ["Zn", 0.8563, 0.3571, 0.3855], ["O", 0.7129, 0.558, 0.6016], ["O", 0.7871, 0.4545, 0.2561], ["Zn", 0.0488, 0.6523, 0.5694], ["Al", 0.9122, 0.3925, 0.2659], ["Al", 0.5401, 0.6722, 0.2513], ["O", 0.6593, 0.8936, 0.9011], ["O", 0.1386, 0.0642, 0.2794], ["O", 0.2919, 0.9662, 0.3526], ["Al", 0.1567, 0.1191, 0.7309], ["O", 0.6416, 0.5528, 0.787], ["Zn", 0.1756, 0.082, 0.4485], ["Zn", 0.3793, 0.8713, 0.623], ["O", 0.4554, 0.6394, 0.3098], ["O", 0.9947, 0.7937, 0.5983], ["O", 0.1323, 0.4475, 0.8443], ["Zn", 0.0398, 0.1957, 0.3607], ["O", 0.1942, 0.3809, 0.3449], ["Zn", 0.3428, 0.2144, 0.8], ["O", 0.4956, 0.293, 0.6146], ["O", 0.6282, 0.8498, 0.2345], ["Al", 0.5598, 0.7008, 0.5307], ["Al", 0.851, 0.9126, 0.6944], ["O", 0.2892, 0.5558, 0.7524], ["O", 0.7965, 0.3481, 0.6257], ["O", 0.9259, 0.2739, 0.5102], ["O", 0.9702, 0.1914, 0.6067], ["O", 0.8143, 0.9873, 0.4532], ["Al", 0.9653, 0.3127, 0.8473], ["O", 0.7231, 0.1237, 0.5705], ["Zn", 0.5951, 0.9209, 0.4467], ["O", 0.6127, 0.0296, 0.8276], ["Zn", 0.1276, 0.9175, 0.6502], ["Al", 0.2958, 0.519, 0.8158], ["O", 0.9497, 0.624, 0.5064], ["O", 0.1909, 0.1221, 0.5909], ["O", 0.0348, 0.9878, 0.6917], ["Zn", 0.6357, 0.2147, 0.8321], ["O", 0.7795, 0.4534, 0.4195], ["O", 0.5165, 0.5695, 0.4863], ["O", 0.0587, 0.4455, 0.2296], ["O", 0.5238, 0.554, 0.6875], ["Zn", 0.4707, 0.46, 0.6213], ["O", 0.498, 0.2407, 0.2297], ["O", 0.5746, 0.9175, 0.6473], ["O", 0.4405, 0.7052, 0.8356], ["O", 0.4653, 0.4561, 0.389], ["O", 0.5227, 0.8279, 0.5091], ["Zn", 0.8232, 0.917, 0.3844], ["Al", 0.2941, 0.7018, 0.723], ["O", 0.8006, 0.734, 0.4189], ["Zn", 0.5258, 0.7169, 0.6542], ["O", 0.0671, 0.0455, 0.3892], ["O", 0.5167, 0.2865, 0.8366], ["Al", 0.7694, 0.0222, 0.8469], ["Zn", 0.5742, 0.3879, 0.3565], ["O", 0.7847, 0.8532, 0.6339], ["Zn", 0.4354, 0.171, 0.677], ["O", 0.1782, 0.0378, 0.7842], ["Al", 0.6686, 0.5752, 0.7232], ["Al", 0.5378, 0.4593, 0.8367], ["O", 0.7652, 0.2146, 0.2606], ["O", 0.3043, 0.8654, 0.8291], ["O", 0.9324, 0.7941, 0.2873], ["Al", 0.1489, 0.2587, 0.5931], ["O", 0.5315, 0.9422, 0.3103], ["O", 0.7924, 0.0366, 0.7141], ["Al", 0.6753, 0.387, 0.5957], ["O", 0.1467, 0.7186, 0.7327], ["Al", 0.4796, 0.0414, 0.3475], ["O", 0.2404, 0.8224, 0.4616], ["Zn", 0.7869, 0.4524, 0.4891], ["Al", 0.0791, 0.6649, 0.4605], ["O", 0.9629, 0.4442, 0.327], ["O", 0.206, 0.364, 0.5347], ["Al", 0.0925, 0.4237, 0.5129], ["Zn", 0.8211, 0.7414, 0.8001], ["O", 0.4402, 0.0383, 0.546], ["O", 0.8787, 0.1665, 0.8919], ["O", 0.3605, 0.4017, 0.8203], ["O", 0.3295, 0.686, 0.6618], ["Zn", 0.1164, 0.9501, 0.3395], ["Zn", 0.2953, 0.4113, 0.7086], ["Al", 0.9288, 0.2062, 0.7415], ["O", 0.7468, 0.7804, 0.5399], ["Zn", 0.1459, 0.525, 0.3526], ["Zn", 0.5901, 0.6324, 0.42], ["Zn", 0.7191, 0.0241, 0.2795], ["O", 0.5921, 0.5844, 0.8834], ["Zn", 0.5109, 0.4237, 0.2258], ["O", 0.0449, 0.4656, 0.5735], ["Al", 0.6144, 0.1384, 0.5267], ["O", 0.4116, 0.5358, 0.2126], ["Al", 0.607, 1.0, 0.7057], ["O", 0.4233, 0.3656, 0.2956], ["O", 0.7605, 0.4832, 0.7093], ["O", 0.3304, 0.2054, 0.4874], ["O", 0.8708, 0.0133, 0.3176], ["O", 0.5765, 0.2212, 0.33], ["Al", 0.8418, 0.1574, 0.4608], ["Al", 0.3738, 0.4588, 0.3355], ["Al", 0.8578, 0.6261, 0.3918], ["O", 0.7488, 0.5619, 0.3394], ["O", 0.7896, 0.7577, 0.7259], ["O", 0.6131, 0.1652, 0.7039], ["O", 0.1195, 0.5299, 0.4626], ["Al", 0.9563, 0.9609, 0.2714], ["O", 0.9571, 0.6855, 0.8036], ["O", 0.8924, 0.9858, 0.2157], ["O", 0.6666, 0.3223, 0.535], ["Al", 0.6031, 0.7374, 0.8649], ["H", 0.0509, 0.4449, 0.1941], ["H", 0.7109, 0.8776, 0.2135], ["H", 0.3119, 0.4991, 0.2164], ["H", 0.9537, 0.0488, 0.1907], ["H", 0.8582, 0.4613, 0.8405], ["H", 0.8804, 0.1618, 0.9276], ["H", 0.6121, 0.913, 0.9273], ["H", 0.2617, 0.8127, 0.8589]]}, "structure_after_r2scan": {"lattice_angstrom": [[11.0, 0.0, 0.0], [-5.5, 9.526, 0.0], [0.0, 0.0, 26.912]], "sites_fractional": [["Mo", 0.2476, 0.7014, 0.0584], ["S", 0.9144, 0.3681, 0.0006], ["S", 0.9144, 0.3689, 0.1163], ["Mo", 0.4153, 0.0353, 0.0594], ["S", 0.0813, 0.7025, 0.0006], ["S", 0.0814, 0.701, 0.1169], ["Mo", 0.2486, 0.2013, 0.0598], ["S", 0.9149, 0.8686, 0.0012], ["S", 0.9148, 0.8673, 0.1176], ["Mo", 0.4145, 0.5344, 0.0593], ["S", 0.0822, 0.2005, 0.0014], ["S", 0.0817, 0.2026, 0.1176], ["Mo", 0.5813, 0.8676, 0.0594], ["S", 0.2487, 0.5345, 0.0004], ["S", 0.2467, 0.5353, 0.1161], ["Mo", 0.5824, 0.3682, 0.0591], ["S", 0.2486, 0.0355, 0.0015], ["S", 0.2482, 0.0342, 0.1177], ["Mo", 0.7483, 0.7014, 0.059], ["S", 0.4147, 0.3676, 0.0014], ["S", 0.4167, 0.3684, 0.1176], ["Mo", 0.9155, 0.0345, 0.0598], ["S", 0.5809, 0.7008, 0.0014], ["S", 0.5814, 0.7006, 0.117], ["Mo", 0.7477, 0.2015, 0.0592], ["S", 0.4157, 0.8692, 0.0011], ["S", 0.4139, 0.8672, 0.1172], ["Mo", 0.9148, 0.5356, 0.0585], ["S", 0.5815, 0.2014, 0.0009], ["S", 0.5823, 0.2016, 0.1174], ["Mo", 0.0814, 0.8682, 0.0592], ["S", 0.7477, 0.5351, 0.0007], ["S", 0.7493, 0.5354, 0.1171], ["Mo", 0.0815, 0.3682, 0.0585], ["S", 0.7493, 0.035, 0.0024], ["S", 0.7478, 0.0349, 0.1175], ["O", 0.8867, 0.3456, 0.728], ["Al", 0.7922, 0.7298, 0.5941], ["Al", 0.2856, 0.8592, 0.3966], ["Zn", 0.9273, 0.5684, 0.7451], ["Al", 0.461, 0.7766, 0.3425], ["Al", 0.747, 0.3273, 0.6916], ["O", 0.4417, 0.863, 0.7419], ["Al", 0.7745, 0.5957, 0.2671], ["O", 0.2322, 0.7318, 0.5692], ["Zn", 0.2449, 0.5652, 0.6005], ["O", 0.469, 0.9689, 0.4038], ["O", 0.2868, 0.7239, 0.3615], ["Zn", 0.0695, 0.9504, 0.5688], ["Zn", 0.3573, 0.1554, 0.563], ["Zn", 0.3388, 0.8405, 0.5124], ["Zn", 0.7478, 0.9956, 0.6047], ["O", 0.009, 0.6503, 0.3948], ["Zn", 0.8502, 0.8438, 0.4792], ["O", 0.81, 0.3561, 0.8442], ["O", 0.873, 0.1609, 0.8045], ["O", 0.5736, 0.7855, 0.3904], ["Zn", 0.3617, 0.3884, 0.4987], ["O", 0.3218, 0.2372, 0.7188], ["O", 0.0789, 0.2331, 0.7304], ["Al", 0.6298, 0.2576, 0.2611], ["Zn", 0.3024, 0.1464, 0.2642], ["Al", 0.8767, 0.2806, 0.5827], ["O", 0.0379, 0.9347, 0.5011], ["O", 0.296, 0.9688, 0.6565], ["O", 0.7325, 0.8543, 0.8294], ["O", 0.6562, 0.1206, 0.471], ["Al", 0.4398, 0.8624, 0.8078], ["O", 0.2486, 0.3956, 0.6355], ["O", 0.6214, 0.5755, 0.2376], ["Zn", 0.1166, 0.8475, 0.7852], ["O", 0.4605, 0.6217, 0.5865], ["O", 0.892, 0.2336, 0.4054], ["Zn", 0.8238, 0.3454, 0.3793], ["O", 0.6883, 0.5518, 0.602], ["O", 0.7719, 0.4344, 0.2486], ["Zn", 0.0291, 0.6449, 0.5661], ["Al", 0.8981, 0.3749, 0.2625], ["Al", 0.5171, 0.6532, 0.2455], ["O", 0.6277, 0.8897, 0.9017], ["O", 0.1185, 0.0411, 0.2824], ["O", 0.2967, 0.987, 0.3509], ["Al", 0.1396, 0.1135, 0.728], ["O", 0.6268, 0.5504, 0.7881], ["Zn", 0.1721, 0.0908, 0.4659], ["Zn", 0.3715, 0.8795, 0.6155], ["O", 0.4429, 0.6319, 0.3054], ["O", 0.9733, 0.7709, 0.6038], ["O", 0.1114, 0.4427, 0.8443], ["Zn", 0.0623, 0.2507, 0.3828], ["O", 0.1914, 0.4155, 0.3512], ["Zn", 0.3254, 0.2164, 0.7969], ["O", 0.4853, 0.2894, 0.6176], ["O", 0.606, 0.8312, 0.229], ["Al", 0.5484, 0.6989, 0.5305], ["Al", 0.838, 0.907, 0.694], ["O", 0.2574, 0.5583, 0.7513], ["O", 0.7845, 0.3487, 0.6266], ["O", 0.9177, 0.2625, 0.5115], ["O", 0.9568, 0.1897, 0.6095], ["O", 0.7982, 0.9792, 0.4498], ["Al", 0.9439, 0.3073, 0.8463], ["O", 0.7105, 0.1231, 0.5731], ["Zn", 0.5794, 0.9154, 0.4461], ["O", 0.5904, 0.0246, 0.8257], ["Zn", 0.1006, 0.8516, 0.6683], ["Al", 0.273, 0.5181, 0.8138], ["O", 0.9316, 0.6091, 0.5011], ["O", 0.1845, 0.1285, 0.5941], ["O", 0.0202, 0.9701, 0.6926], ["Zn", 0.6135, 0.2109, 0.8292], ["O", 0.7355, 0.4357, 0.4138], ["O", 0.5099, 0.566, 0.4869], ["O", 0.0491, 0.4236, 0.228], ["O", 0.5023, 0.5518, 0.689], ["Zn", 0.4565, 0.4564, 0.6222], ["O", 0.4749, 0.2176, 0.2288], ["O", 0.5607, 0.9136, 0.6454], ["O", 0.4211, 0.7021, 0.8337], ["O", 0.4592, 0.4517, 0.3831], ["O", 0.5023, 0.8185, 0.5075], ["Zn", 0.7881, 0.8981, 0.3825], ["Al", 0.2708, 0.7047, 0.7187], ["O", 0.789, 0.7276, 0.417], ["Zn", 0.5054, 0.7135, 0.6537], ["O", 0.0994, 0.1068, 0.4033], ["O", 0.4952, 0.2836, 0.8361], ["Al", 0.7474, 0.0187, 0.8461], ["Zn", 0.5746, 0.386, 0.3574], ["O", 0.7741, 0.8507, 0.6335], ["Zn", 0.4112, 0.1591, 0.6765], ["O", 0.1596, 0.0383, 0.7839], ["Al", 0.6474, 0.5708, 0.7238], ["Al", 0.5159, 0.4567, 0.8365], ["O", 0.7519, 0.1969, 0.2563], ["O", 0.2773, 0.8492, 0.8246], ["O", 0.9042, 0.7645, 0.2573], ["Al", 0.1359, 0.2575, 0.5954], ["O", 0.5315, 0.9418, 0.3109], ["O", 0.7758, 0.0305, 0.7132], ["Al", 0.662, 0.3846, 0.5963], ["O", 0.119, 0.7269, 0.7224], ["Al", 0.4846, 0.0482, 0.3462], ["O", 0.2164, 0.8197, 0.4564], ["Zn", 0.7579, 0.4432, 0.4844], ["Al", 0.0653, 0.6491, 0.4566], ["O", 0.9431, 0.427, 0.3234], ["O", 0.1947, 0.3602, 0.5366], ["Al", 0.0801, 0.4169, 0.5137], ["Zn", 0.8023, 0.7385, 0.8002], ["O", 0.4263, 0.0253, 0.5503], ["O", 0.8577, 0.1608, 0.8912], ["O", 0.3421, 0.4042, 0.8163], ["O", 0.311, 0.6864, 0.659], ["Zn", 0.1604, 0.0456, 0.351], ["Zn", 0.2742, 0.4115, 0.7084], ["Al", 0.9098, 0.2013, 0.7404], ["O", 0.7349, 0.777, 0.5397], ["Zn", 0.1204, 0.5482, 0.3531], ["Zn", 0.5705, 0.6215, 0.4198], ["Zn", 0.7186, 0.0086, 0.2754], ["O", 0.566, 0.5794, 0.8842], ["Zn", 0.4618, 0.3926, 0.225], ["O", 0.0292, 0.4606, 0.573], ["Al", 0.5998, 0.1336, 0.5295], ["O", 0.3745, 0.5208, 0.2102], ["Al", 0.5897, 0.9951, 0.7035], ["O", 0.3702, 0.3362, 0.2915], ["O", 0.7392, 0.4781, 0.7096], ["O", 0.345, 0.2127, 0.495], ["O", 0.8373, 0.9552, 0.3164], ["O", 0.5817, 0.2261, 0.327], ["Al", 0.8255, 0.1493, 0.4624], ["Al", 0.3575, 0.4529, 0.3328], ["Al", 0.8352, 0.6135, 0.3872], ["O", 0.7425, 0.5624, 0.3311], ["O", 0.7698, 0.7528, 0.7267], ["O", 0.5959, 0.1595, 0.7037], ["O", 0.1224, 0.5286, 0.4644], ["Al", 0.9381, 0.9321, 0.2688], ["O", 0.9418, 0.6841, 0.8022], ["O", 0.8845, 0.008, 0.2206], ["O", 0.6545, 0.3192, 0.5358], ["Al", 0.5806, 0.734, 0.8654], ["H", 0.0411, 0.4247, 0.1925], ["H", 0.6826, 0.8577, 0.2058], ["H", 0.2779, 0.4897, 0.2194], ["H", 0.9483, 0.1023, 0.2099], ["H", 0.8344, 0.4534, 0.8403], ["H", 0.8418, 0.1562, 0.9265], ["H", 0.565, 0.9044, 0.9224], ["H", 0.2317, 0.788, 0.8525]]}, "definitions": "The barrier for holes is the channel's valence edge less the insulator's, and that for electrons is the insulator's conduction edge less the channel's. By our own rule, the glass's valence edge passes over one filled level for every 20 anions, which in oxides usually puts it 0.2 to 0.7 eV under the highest, and with nitrogen can put it further. Its conduction edge passes over up to as many empty levels that are spread over fewer than ten atoms.", "run_times": ["r²SCAN and HSE06 on the channel in our DFT code, 2 runs (3 to 12 atoms): 8 to 30 s each on 16 vCPUs (AMD EPYC, Intel Xeon).", "melt, quench and vibrations of the glass with PET-MAD, 6 runs (135 atoms): 1,698 to 4,208 s each on 4 vCPUs (AMD EPYC, Intel Xeon).", "r²SCAN relaxation of the glass in our DFT code, 6 runs (135 atoms): 118 to 865 s each on 16 vCPUs (AMD EPYC, Intel Xeon).", "levels of the glass in our DFT code, once with HSE06 and twice with dielectric-dependent PBE0, 6 runs (135 atoms): 339 to 530 s each on 16 vCPUs (AMD EPYC).", "melt and quench of the film with PET-MAD, 16 runs (156 atoms): 2,722 to 3,542 s each on 4 vCPUs (AMD EPYC).", "relaxation of the sheet on the film with PET-MAD and D3, 16 runs (192 atoms): 444 to 958 s each on 4 vCPUs (AMD EPYC).", "r²SCAN+rVV10 relaxation of the stack in our DFT code, 16 runs (192 atoms): 67 to 152 s each on 16 vCPUs (AMD EPYC, Intel Xeon)."]}